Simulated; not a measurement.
{"material": "amorphous SiO₂/largely crystalline HfO₂ with an oxide layer of 75% Ce and 25% Sc", "family": "dipole layers between amorphous silica and largely crystalline hafnia", "design": {"dopant": "Ce", "codopant": "Sc", "share": 25}, "added_cations_1e14_per_cm2": {"Ce": 5.44, "Sc": 1.81}, "method": "Learned potentials made this structure. NEP89 quenched the two films, and PET-MAD relaxed them, and then, with every mass set to 25 u, melted the middle of the stack at 5000 K, held it at 3200 K for 4.5 ps, cooled it to 1400 K in 9 ps and then to 100 K, and relaxed it. r²SCAN at 500 eV (PAW, Γ point, dipole correction) then relaxed it for up to 12 steps, towards 0.12 eV/Å. Atoms tagged 0 stayed where the potentials put them, and those tagged 2 moved as one body. The undoped stacks' and crystalline oxides' values were calculated beforehand in the DFT code, with the same PAW files. A threshold shift is the vacuum step of a blank, which is the same stack with a layer of HfO₂, less this stack's.", "check_against_measurements": "This method missed its check: for six elements, differences between mean shifts were 0.32 V off, where 0.25 was allowed and predicting no change gives 0.44. That supports a large change's direction, and not its size. The other quantities are unchecked. No measured shift was compared for Ce. Measured with Sc alone, in other stacks: −0.05 V for a whole film of its oxide, with fixed charge taken out (Adachi et al., ECS Transactions 11(4), 157, 2007).", "limits": "There is no silicon channel, gate metal or fixed charge, and the layer was put at the interface by hand. The potentials have no explicit long-range electrostatics. PET-MAD's energies favour large dipoles more than r²SCAN's do, so it probably exaggerates differences between layers. The slab's free faces can set its gap. The melt's height is fixed by an assumed volume for each oxide, which the added thickness mostly repeats.", "note": "This is one small glass. Its step scatters from glass to glass by 0.6 to 1.2 V, depending on the layer, so only the mean of many is a prediction. A state's shares are as the DFT code divides it among the atoms, and another division would give other shares.", "zero_of_the_shifts": "The blank only adds HfO₂ to HfO₂, which should shift nothing, yet its vacuum step lies 0.26 ± 0.05 V from that of the stack with no layer, for an unknown cause. So the zero of these shifts is unsure by about that much, and those from the blank were mostly more negative than the measured ones.", "threshold_shift_of_all_cells_V": {"mean": -0.376, "standard_error": 0.057, "cells": 125, "mean_from_the_stack_with_no_layer": -0.111}, "r2SCAN": {"vacuum_step_hafnia_less_silica_eV": -1.173, "slab_gap_eV": 1.104, "highest_filled_state_shares": {"Si": 0.0, "O": 0.95, "Hf": 0.04, "Ce": 0.0, "Sc": 0.0}, "lowest_empty_state_shares": {"Si": 0.0, "O": 0.04, "Hf": 0.0, "Ce": 0.96, "Sc": 0.0}, "threshold_shift_V": -0.802, "largest_force_left_eV_per_angstrom": 0.097, "dopants": {"Ce": {"effective_coordination_number": 4.97, "oxygen_bond_angstrom": 2.242, "share_of_its_oxygens_on_Si": 0.71, "share_of_its_oxygens_on_Hf": 0.25}, "Sc": {"effective_coordination_number": 5.75, "oxygen_bond_angstrom": 2.143, "share_of_its_oxygens_on_Si": 0.15, "share_of_its_oxygens_on_Hf": 0.85}}, "Si_O_Si_bridges": 38, "oxygens_on_one_Si": 20, "O_O_bonds": 0}, "structure_from_the_learned_potentials": {"cell_angstrom": [10.5, 10.5, 30.0], "elements": "Si Si O O O Si O Si Si O O Si O O Si O O O O O O Si O O Si Si Si Si O O O Si O O O O Si O Si O O O O O Si O O O Si O O Si O Si O O Si O O O Si O Si O O O O O Si O Si O O O O Hf O Hf O Hf O O Hf O Hf Hf O O Hf O O O Hf O Hf O Hf O O O Hf O Hf O Hf Hf O Hf O O O O O O O O O O O O Hf O O O O Hf Hf O O Hf O O O Hf Hf Hf O Hf O O Hf O O O Ce O Ce O O O Ce O O Ce O O Sc Ce O O Ce O O O O O Sc", "tags": "01101100010001111011011010111101100111011111110010010011101000001100010021211111222212222112121221111122111221211121212122121212122221222111221111111111111111111111111", "positions_angstrom": [[5.265, 9.789, 6.532], [7.51, 5.768, 9.532], [3.93, 6.933, 15.001], [4.364, 3.748, 6.936], [8.504, 5.221, 10.674], [7.469, 7.602, 16.367], [2.082, 4.79, 7.587], [4.171, 7.804, 8.545], [0.012, 1.104, 7.259], [3.957, 2.618, 14.229], [4.382, 6.175, 8.264], [0.307, 8.926, 6.267], [2.952, 1.602, 7.742], [0.547, 8.68, 12.117], [10.038, 7.626, 11.449], [5.376, 9.654, 17.258], [7.116, 5.746, 13.084], [5.263, 8.869, 7.909], [8.791, 0.96, 12.308], [9.499, 8.193, 10.039], [6.665, 4.502, 9.057], [4.625, 8.492, 11.632], [1.796, 2.947, 9.471], [0.81, 10.486, 6.37], [1.124, 9.638, 13.328], [8.231, 9.89, 6.504], [2.829, 7.26, 13.884], [7.157, 6.971, 12.075], [10.277, 4.665, 14.942], [4.805, 10.081, 11.673], [0.596, 0.721, 8.757], [1.215, 5.34, 15.128], [8.554, 3.2, 13.428], [3.448, 6.298, 5.896], [4.139, 8.991, 5.606], [8.634, 7.7, 12.341], [2.546, 2.739, 15.05], [3.878, 1.971, 18.607], [2.056, 1.378, 9.075], [3.488, 7.751, 12.503], [0.21, 6.121, 11.262], [8.944, 7.159, 20.295], [6.709, 6.798, 10.502], [7.453, 2.662, 10.796], [10.033, 4.744, 10.627], [1.298, 2.574, 14.052], [1.498, 8.148, 5.476], [10.365, 4.466, 9.063], [8.639, 2.548, 11.926], [6.758, 9.815, 5.845], [2.825, 8.132, 7.687], [6.092, 3.232, 10.048], [8.307, 6.558, 8.356], [2.994, 7.885, 6.079], [4.237, 8.018, 10.13], [2.848, 0.658, 10.231], [5.507, 2.179, 14.718], [8.932, 0.849, 6.896], [10.412, 10.113, 14.331], [9.318, 9.075, 5.578], [3.603, 5.219, 7.157], [0.397, 2.699, 7.148], [4.455, 2.186, 7.543], [5.073, 0.924, 6.706], [4.967, 3.227, 11.218], [10.012, 3.298, 11.362], [5.297, 2.321, 8.942], [10.45, 8.149, 7.685], [1.056, 3.74, 8.257], [6.067, 8.142, 12.425], [9.045, 8.014, 8.515], [8.076, 9.159, 7.937], [2.095, 5.76, 24.464], [6.366, 3.519, 14.85], [9.09, 5.76, 24.461], [9.132, 8.834, 19.113], [2.223, 9.42, 17.165], [3.834, 6.042, 20.353], [9.107, 3.012, 16.732], [7.299, 0.884, 20.402], [9.084, 2.951, 24.52], [2.089, 0.51, 24.47], [0.342, 1.802, 24.098], [0.345, 0.548, 22.515], [9.19, 3.315, 18.742], [9.097, 9.639, 23.001], [9.095, 0.511, 24.472], [0.341, 3.275, 22.712], [3.842, 7.05, 24.096], [5.567, 1.983, 20.605], [0.334, 7.581, 18.624], [5.592, 8.2, 24.524], [7.385, 5.832, 20.41], [5.588, 0.51, 24.457], [2.053, 8.725, 19.189], [7.35, 0.543, 22.514], [2.093, 4.388, 22.993], [0.267, 4.698, 18.816], [5.347, 1.319, 16.094], [0.434, 2.182, 18.779], [5.622, 3.369, 18.954], [5.596, 9.893, 20.844], [9.088, 4.386, 22.995], [7.328, 5.796, 22.514], [0.288, 6.025, 20.296], [3.829, 0.896, 20.498], [9.201, 9.528, 17.144], [5.585, 4.39, 22.997], [2.095, 2.952, 24.521], [3.688, 4.694, 18.886], [2.092, 8.202, 24.522], [9.01, 1.993, 20.379], [0.381, 9.98, 19.095], [5.564, 4.615, 20.766], [7.347, 8.521, 22.712], [7.406, 4.562, 18.86], [5.588, 5.758, 24.475], [9.057, 9.961, 20.866], [3.83, 0.541, 22.509], [5.903, 1.168, 13.5], [5.593, 9.632, 22.993], [5.585, 2.95, 24.521], [2.034, 4.691, 20.854], [3.844, 8.517, 22.704], [7.117, 1.972, 18.516], [3.837, 1.801, 24.09], [3.739, 0.411, 17.2], [3.84, 3.264, 22.696], [9.128, 4.677, 20.872], [7.342, 7.05, 24.098], [0.345, 8.521, 22.702], [0.347, 5.798, 22.509], [7.335, 3.27, 22.702], [0.341, 0.93, 20.419], [0.345, 7.054, 24.092], [2.094, 9.638, 22.995], [3.847, 5.794, 22.513], [5.577, 8.726, 19.089], [5.758, 7.112, 20.354], [3.788, 9.957, 19.086], [7.338, 1.804, 24.092], [9.098, 8.2, 24.524], [1.347, 6.521, 16.228], [7.156, 8.969, 15.473], [7.928, 4.917, 14.88], [2.11, 9.925, 20.905], [9.917, 2.093, 14.986], [2.133, 1.986, 20.668], [6.464, 6.366, 15.992], [2.453, 1.62, 16.187], [3.84, 1.407, 11.96], [2.077, 7.16, 20.506], [2.217, 0.217, 12.889], [0.334, 8.463, 16.28], [1.87, 8.529, 14.336], [8.924, 7.038, 15.868], [7.12, 0.18, 16.908], [7.61, 10.132, 13.556], [1.834, 5.972, 13.733], [3.899, 7.398, 18.65], [4.286, 5.796, 16.747], [7.337, 9.972, 18.967], [8.04, 0.901, 15.193], [2.408, 4.267, 15.692], [7.314, 7.729, 18.021], [5.275, 4.105, 17.088], [2.003, 3.424, 19.228]]}, "structure_after_r2SCAN": {"cell_angstrom": [10.5, 10.5, 30.0], "elements": "Si Si O O O Si O Si Si O O Si O O Si O O O O O O Si O O Si Si Si Si O O O Si O O O O Si O Si O O O O O Si O O O Si O O Si O Si O O Si O O O Si O Si O O O O O Si O Si O O O O Hf O Hf O Hf O O Hf O Hf Hf O O Hf O O O Hf O Hf O Hf O O O Hf O Hf O Hf Hf O Hf O O O O O O O O O O O O Hf O O O O Hf Hf O O Hf O O O Hf Hf Hf O Hf O O Hf O O O Ce O Ce O O O Ce O O Ce O O Sc Ce O O Ce O O O O O Sc", "tags": "01101100010001111011011010111101100111011111110010010011101000001100010021211111222212222112121221111122111221211121212122121212122221222111221111111111111111111111111", "positions_angstrom": [[5.265, 9.789, 6.532], [7.483, 5.787, 9.515], [3.735, 7.122, 14.926], [4.364, 3.748, 6.936], [8.458, 5.243, 10.667], [7.094, 7.791, 16.302], [2.082, 4.79, 7.587], [4.171, 7.804, 8.545], [0.012, 1.104, 7.259], [3.61, 2.88, 14.173], [4.382, 6.175, 8.264], [0.307, 8.926, 6.267], [2.952, 1.602, 7.742], [0.366, 8.776, 12.17], [9.94, 7.657, 11.467], [4.979, 9.862, 17.184], [6.895, 5.755, 13.025], [5.263, 8.869, 7.909], [8.565, 1.022, 12.386], [9.455, 8.235, 10.043], [6.665, 4.502, 9.057], [4.512, 8.589, 11.635], [1.795, 2.941, 9.484], [0.81, 10.486, 6.37], [0.945, 9.808, 13.32], [8.231, 9.89, 6.504], [2.623, 7.458, 13.835], [7.043, 6.977, 12.029], [9.988, 4.968, 14.874], [4.775, 10.163, 11.853], [0.596, 0.721, 8.757], [0.94, 5.583, 15.08], [8.388, 3.289, 13.435], [3.448, 6.298, 5.896], [4.139, 8.991, 5.606], [8.521, 7.657, 12.319], [2.176, 2.949, 14.968], [3.474, 2.187, 18.512], [2.056, 1.378, 9.075], [3.301, 7.899, 12.443], [0.145, 6.161, 11.253], [8.521, 7.432, 20.204], [6.649, 6.824, 10.441], [7.332, 2.697, 10.832], [9.987, 4.766, 10.622], [0.921, 2.784, 13.986], [1.498, 8.148, 5.476], [10.365, 4.466, 9.063], [8.514, 2.609, 11.951], [6.758, 9.815, 5.845], [2.825, 8.132, 7.687], [6.024, 3.286, 10.034], [8.307, 6.558, 8.356], [2.994, 7.885, 6.079], [4.199, 8.111, 10.12], [2.881, 0.638, 10.2], [5.143, 2.449, 14.708], [8.932, 0.849, 6.896], [10.278, 10.306, 14.365], [9.318, 9.075, 5.578], [3.603, 5.219, 7.157], [0.397, 2.699, 7.148], [4.455, 2.186, 7.543], [5.073, 0.924, 6.706], [4.838, 3.35, 11.143], [9.906, 3.315, 11.369], [5.297, 2.321, 8.942], [10.45, 8.149, 7.685], [1.056, 3.74, 8.257], [5.947, 8.148, 12.378], [9.045, 8.014, 8.515], [8.076, 9.159, 7.937], [1.67, 6.08, 24.387], [6.104, 3.693, 14.861], [8.666, 6.08, 24.384], [8.722, 9.099, 19.039], [1.813, 9.653, 17.103], [3.424, 6.294, 20.281], [8.721, 3.271, 16.608], [6.886, 1.147, 20.323], [8.659, 3.271, 24.443], [1.665, 0.83, 24.393], [-0.083, 2.122, 24.021], [-0.079, 0.868, 22.438], [8.793, 3.576, 18.64], [8.672, 9.959, 22.924], [8.671, 0.831, 24.395], [-0.084, 3.594, 22.635], [3.418, 7.37, 24.02], [5.152, 2.257, 20.523], [-0.076, 7.834, 18.54], [5.167, 8.52, 24.447], [6.972, 6.087, 20.335], [5.163, 0.83, 24.38], [1.637, 8.991, 19.137], [6.926, 0.863, 22.437], [1.669, 4.708, 22.916], [-0.157, 4.963, 18.734], [4.957, 1.506, 16.012], [0.023, 2.435, 18.666], [5.213, 3.6, 18.883], [5.176, 10.18, 20.764], [8.663, 4.705, 22.918], [6.904, 6.116, 22.438], [-0.132, 6.298, 20.219], [3.409, 1.162, 20.414], [8.792, 9.787, 17.052], [5.161, 4.71, 22.92], [1.67, 3.272, 24.444], [3.308, 4.92, 18.828], [1.668, 8.522, 24.446], [8.589, 2.273, 20.264], [-0.036, 10.236, 19.02], [5.155, 4.895, 20.693], [6.922, 8.84, 22.635], [6.987, 4.789, 18.781], [5.163, 6.078, 24.398], [8.639, 10.252, 20.782], [3.406, 0.861, 22.432], [5.552, 1.48, 13.45], [5.169, 9.951, 22.916], [5.16, 3.27, 24.444], [1.606, 4.978, 20.76], [3.419, 8.836, 22.627], [6.684, 2.179, 18.404], [3.413, 2.121, 24.014], [3.347, 0.622, 17.128], [3.415, 3.584, 22.619], [8.715, 4.964, 20.791], [6.917, 7.369, 24.022], [-0.079, 8.84, 22.625], [-0.078, 6.117, 22.433], [6.91, 3.59, 22.625], [-0.077, 1.204, 20.335], [-0.079, 7.374, 24.016], [1.67, 9.958, 22.918], [3.422, 6.113, 22.436], [5.165, 8.976, 19.04], [5.358, 7.377, 20.282], [3.377, 10.187, 19.018], [6.913, 2.124, 24.016], [8.673, 8.52, 24.447], [1.1, 6.748, 16.19], [6.731, 9.111, 15.359], [7.708, 5.079, 14.898], [1.69, 10.224, 20.821], [9.595, 2.118, 14.956], [1.716, 2.272, 20.568], [6.165, 6.493, 15.961], [2.07, 1.808, 16.081], [3.671, 1.573, 11.927], [1.665, 7.437, 20.433], [1.978, 0.422, 12.822], [-0.028, 8.664, 16.221], [1.732, 8.749, 14.329], [8.583, 7.279, 15.845], [6.722, 0.398, 16.868], [7.034, 10.319, 13.459], [1.594, 6.199, 13.694], [3.508, 7.622, 18.582], [3.949, 6.031, 16.708], [6.925, 10.206, 18.904], [7.657, 1.017, 15.101], [2.068, 4.461, 15.643], [6.905, 7.97, 17.938], [4.821, 4.266, 17.0], [1.585, 3.698, 19.141]]}, "run_times": ["melt and quench of 2 cells with the learned potential PET-MAD, 64 runs (167 atoms): 2,553 to 7,236 s each on 4 vCPUs (AMD EPYC, Intel Xeon).", "r²SCAN relaxation, 128 runs (167 atoms): 514 to 8,829 s each on 16 vCPUs (AMD EPYC, Intel Xeon).", "HSE06 single point, 4 runs (167 atoms): 463 to 1,348 s each on 16 vCPUs (AMD EPYC, Intel Xeon)."]}